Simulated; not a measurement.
{"formula": "Au6Sn2Sb", "space_group": "C2/m", "property": "Mössbauer parameters", "of": {"nucleus": "121Sb"}, "method": {"name": "r²SCAN", "program": "dft", "known_error": "In our tests its isomer shifts missed 16 measured ones by 0.5 mm/s on average, and its quadrupole couplings missed 83 measured ones of various elements, three of them Sb's, by 10% in the median."}, "notes": ["The parameters are for atoms at rest. Velocities are for the γ ray of 37.13 keV. The coupling is eQVzz, for the ground level's tabulated quadrupole moment Q of −543 mb (Stone, IAEA, INDC(NDS)-0833, 2021).", "The isomer shift is against InSb, from the density at the nucleus by a straight line that is fitted to the measured shifts of 16 sites. In our tests that line put InSb itself at +0.47 mm/s, and not at zero. How well it ranks similar crystals hasn't been tested.", "Spin–orbit coupling is left out, which can move the gradients at and beside Au, Sn and Sb. In our tests it moved some heavy elements' by next to nothing, and Bi's in Bi₂Se₃ by over half."], "caution": "Some of these results are doubtful; see the notes after them.", "structure": {"cell": {"a": 8.454, "b": 5.208, "c": 8.7, "beta": 104.52}, "sites": [["Au", "4i", 0.05, 0, 0.6738], ["Au", "4i", 0.2806, 0, 0.3107], ["Au", "4i", 0.33, 0, 0.9778], ["Sn", "4i", 0.3797, 0, 0.6481], ["Sb", "2a", 0, 0, 0]], "relaxed_in": "r²SCAN", "starting_structure": "a calculated one from the Alexandria database"}, "values": {"sites": {"Sb": {"isomer_shift_mm_per_s": -2.81, "quadrupole_coupling_mm_per_s": 3.3, "Vzz_1e21_V_per_m2": -7.52, "asymmetry": 0.66, "Vzz_axis": "towards a neighbouring Au"}}}, "ground_state": {"method": "r²SCAN", "program": "dft", "energy_above_hull_meV_per_atom": 71, "magnetic_order": "none"}, "notes_on_the_results": {"notes": ["At Sb, a coarser mesh of k-points changes the quadrupole coupling by 0.29 mm/s.", "By Löwdin's projections, Sb's valence shell holds 1.86 s and 3.45 p electrons, of which the p orbital along the axis of Vzz holds 1.24 electrons, and the two across it 1.11 each on average. These counts move charge from anions to cations, so they compare only between sites with like neighbours, and to about 0.03 electron. In our tests an imbalance of under 0.2 electron followed the gradient poorly. In a few test crystals an s electron was worth about −19 mm/s of shift, and a p electron +1."]}, "run_times": {"this_property": ["r²SCAN single point with electric field gradients, 2 runs (9 atoms): 13 s (1,014 k-points) and 27 s (2,312 k-points) on 16 vCPUs (AMD EPYC).", "r²SCAN single point (9 atoms, 500 k-points): 11 s on 16 vCPUs (AMD EPYC).", "Together these used 14 vCPU-minutes."]}}